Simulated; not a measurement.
{"material": "amorphous Mo₅₁Si₄₉", "nominal_atomic_percent": {"Mo": 51.0, "Si": 49.0}, "how_its_cells_were_made": "The learned potential PET-MAD-S 1.6 cooled 6 melts of about 100 atoms (starting temperature 2000 to 2300 K) at 22 to 26 K/ps, with its pressure corrected to DFT's, to 45% of their starting temperature, and then to 300 K in a few ps. VASP, in r²SCAN at one k-point, without spin, then relaxed each glass's atoms and volume at 0 K. So fast a quench leaves more disorder than a real glass has, and the composition may really crystallise or unmix.", "cell": "Number 5 of 5. One cell's values scatter about the glass's.", "atoms_in_the_cell": {"Mo": 51, "Si": 49}, "structure": {"method": "A learned potential's quench, relaxed in r²SCAN by VASP.", "cubic_cell_side_angstrom": 11.335, "positions_angstrom": {"Mo": [[1.67, 7.48, 5.81], [5.39, 3.24, 9.41], [6.73, 5.77, 2.98], [10.94, 3.91, 8.76], [9.52, 4.96, 4.33], [0.02, 1.72, 6.56], [2.69, 0.18, 9.75], [9.47, 7.51, 3.4], [2.87, 4.89, 4.33], [6.96, 8.97, 4.24], [3.55, 2.39, 11.14], [2.85, 0.65, 6.48], [9.46, 3.23, 11.27], [0.07, 5.39, 10.98], [2.31, 3.05, 8.34], [7.34, 3.47, 5.44], [8.0, 1.33, 1.58], [10.76, 6.95, 8.46], [4.44, 3.2, 6.51], [9.46, 1.41, 8.77], [5.82, 0.62, 5.64], [6.25, 7.42, 6.97], [4.46, 3.48, 2.16], [0.3, 10.36, 5.6], [0.55, 3.32, 3.73], [8.01, 3.6, 8.7], [5.44, 0.27, 10.45], [2.53, 7.31, 3.29], [1.94, 4.7, 1.64], [2.9, 6.84, 0.14], [0.37, 4.82, 6.31], [6.68, 8.96, 10.76], [6.39, 10.52, 1.58], [4.88, 10.07, 8.16], [11.0, 9.62, 0.77], [9.51, 9.72, 9.47], [2.5, 8.4, 9.04], [9.9, 1.12, 4.09], [8.68, 5.69, 7.22], [8.8, 6.01, 1.01], [4.85, 8.34, 2.07], [8.97, 8.66, 6.58], [6.93, 3.99, 0.46], [0.71, 2.44, 11.0], [0.28, 7.24, 1.62], [3.58, 1.77, 4.12], [6.69, 5.93, 9.73], [4.04, 5.61, 8.7], [2.46, 10.15, 3.99], [4.46, 9.23, 5.38], [3.62, 11.31, 1.41]], "Si": [[4.24, 5.88, 2.22], [0.12, 9.14, 7.7], [4.38, 1.27, 8.31], [1.52, 5.8, 8.62], [4.06, 9.44, 10.98], [8.12, 3.6, 2.75], [0.71, 10.1, 9.85], [7.58, 0.05, 3.78], [9.6, 3.39, 6.48], [6.18, 6.68, 0.65], [10.49, 2.16, 1.93], [8.66, 10.25, 0.61], [8.34, 1.18, 6.08], [1.31, 0.13, 0.52], [0.55, 5.86, 3.85], [9.38, 9.89, 4.43], [10.67, 4.56, 1.91], [5.24, 4.28, 4.39], [2.04, 2.97, 5.79], [6.19, 2.11, 3.58], [4.86, 10.84, 3.55], [0.78, 7.78, 10.58], [5.0, 7.82, 9.29], [6.17, 4.89, 7.31], [11.22, 10.81, 2.91], [9.13, 5.48, 9.87], [0.38, 8.52, 3.85], [7.7, 6.61, 5.12], [9.82, 10.91, 7.18], [2.3, 4.46, 10.43], [5.65, 1.69, 1.11], [8.14, 7.76, 8.78], [9.74, 7.69, 10.92], [6.53, 2.12, 7.45], [0.67, 1.2, 8.81], [1.21, 0.98, 4.4], [3.8, 7.57, 7.11], [7.4, 1.81, 10.37], [7.36, 10.83, 9.08], [4.56, 4.87, 11.21], [2.12, 2.11, 1.93], [10.49, 6.95, 5.75], [2.84, 5.23, 6.68], [10.06, 0.61, 11.06], [6.84, 9.9, 6.66], [7.58, 8.21, 1.89], [5.06, 6.91, 4.54], [2.23, 9.17, 1.6], [2.44, 9.68, 6.9]]}}, "density": {"method": "The volume that VASP's r²SCAN gave after the learned potential's quench.", "known_error": "Against 31 measured amorphous metals it was 3% high on average, and its root-mean-square error in a change was 9%.", "g_per_cm3": 7.15}, "resistivity": {"method": "Calculated by the Kubo–Greenwood formula, in r²SCAN without spin, by our plane-wave PAW DFT code, at 500 eV on a shifted 3×3×3 mesh. The formula's delta function is broadened to a half-width of 0.1 eV at 1/e of its height. The conductivity is averaged over the axes. The structure is VASP's relaxed one, with no thermal motion, so the temperature enters only by the Fermi function. Spin–orbit coupling, localisation beyond the cell, and a real sample's impurities, voids and surfaces are left out.", "known_error": "It narrowly missed our bar on 93 measured amorphous metals with under 40% of Mn, Fe and Co. It was about 10% low on average, and the root-mean-square error of the logarithm was 26% (32% among films), against 53% for one constant. By a split made afterwards, the 71 that are based on transition metals give 21% against 28%, with 83% of clearly different pairs in the right order, where our bar is 85%. All ten that measure over 300 µΩ cm came out at 0.4 to 0.7 of that. Only one of the 93 held nitrogen, and none was a boride or phosphide of an early transition metal.", "cautions": ["Some of these results are doubtful; see the notes after them."], "at_300_k_microohm_cm": 181.0, "at_other_broadenings_microohm_cm": {"0.05 eV": 187.0, "0.2 eV": 191.0, "0.4 eV": 190.0}, "notes_on_the_results": {"cautions": ["In this cell, the program found no broadening at which the conductivity is level at 300 K.", "Among the checked alloys that were calculated at 100 to 200 µΩ cm, one constant did as well as this method (22%), so a small difference from another such alloy may not be real."]}}, "density_of_states": {"method": "Our sums over the same levels, in r²SCAN without spin, by our plane-wave PAW DFT code, each broadened by exp(−x²/s²) with s = 0.15 eV, and counting both spins.", "known_error": "It wasn't checked against measurements. A measured Sommerfeld coefficient is larger than the bare one, by the electrons' coupling to vibrations and spins.", "at_the_fermi_level_per_ev_and_atom": 0.55}, "run_times": ["r²SCAN ground state and Kubo–Greenwood sums in our DFT code (100 atoms): 90 s on 16 vCPUs (AMD EPYC)."]}